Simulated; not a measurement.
{"formula": "CaI2", "space_group": "P-3m1", "property": "the band gap in LAK, TASK, mTASK or HLE17, semilocal stand-ins for a hybrid", "method": {"name": "a meta-GGA made for gaps, starting from the crystal as relaxed in r²SCAN+rVV10", "program": "VASP 6.6.1", "settings": {"functional": "TASK"}, "run_in": "TASK", "in_general": "Each meta-GGA is self-consistent on the ground state's structure and magnetic order, without spin–orbit coupling. In our tests against measured gaps, mean errors for s–p semiconductors and wide-gap insulators were: TASK +0.1 and −0.5 eV, mTASK +0.4 and +0.5, LAK −0.2 and −2.4, HLE17 −0.3 and −1.7, and r²SCAN −0.6 and −2.5. All were low for oxides with empty d shells, and TASK averaged −0.7 in oxides and fluorides. VASP gives the levels, and our own scripts find the band edges. Any check in GPAW calls Libxc through a wrapper of our own for LAK and HLE17, and makes some of its PAW files afresh."}, "values": {"band_gap_in_TASK_in_eV": 5.06, "excess_of_the_least_direct_gap_over_the_band_gap_in_TASK_in_eV": 0.68}, "structure": {"cell": {"a": 4.468, "c": 6.973}, "sites": [["Ca", "1a", 0, 0, 0], ["I", "2d", "1/3", "2/3", 0.2541]], "relaxed_in": "r²SCAN+rVV10", "starting_structure": "a calculated one from the Materials Project"}, "notes_on_the_results": {"notes": ["Band gap in TASK, by VASP, on the structure that r²SCAN+rVV10 gave: 5.06 eV, indirect, from Γ to M. The least direct gap is 5.74 eV, at a point near k = (0, 0.3, 0.14). Here k is in the reciprocal axes of the conventional cell.", "Band gap in r²SCAN+rVV10 itself, by our DFT code in the ground state: 3.90 eV, indirect, from Γ to M."]}, "run_times": {"this_calculation": ["VASP, TASK ground state and band-edge search (3 atoms, 100 k-points): 51 s on 16 vCPUs (Intel Xeon)."]}}